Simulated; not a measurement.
{"formula": "C10H7Br2NO2", "space_group": "P-1", "property": "electric field gradients and quadrupole couplings", "method": {"name": "r²SCAN+rVV10", "program": "dft", "known_error": "In our tests on 74 crystals, 83 quadrupole couplings of various elements lay typically 10% from the measured ones, and within 25% four times in five, though small ones can be far off."}, "notes": ["The gradients are for atoms at rest. Vzz is the tensor's principal value of largest size. A coupling is the size of eQVzz/h, for the isotope's tabulated quadrupole moment Q (Stone, IAEA, INDC(NDS)-0833, 2021). A site's number counts its element's sites in the structure's order.", "Our tests had no ²H, and no ¹⁴N in a molecule. Where water or a CH₃, NH₃ or NH₄ group turns, a measured coupling is an average, and can be far smaller.", "The remaining notes are on the crystal's structure and ground state.", "In a crystal of molecules, the gap in r²SCAN+rVV10 was typically 35 to 45% narrower than by G₀W₀ in our tests."], "caution": "Some of these results are doubtful; see the notes after them.", "structure": {"cell": {"a": 7.059, "b": 7.234, "c": 10.875, "alpha": 89.67, "beta": 98.34, "gamma": 112.78}, "sites": [["C", "2i", 0.0472, 0.242, 0.4842], ["C", "2i", 0.0594, 0.1883, 0.3642], ["C", "2i", 0.0899, 0.6891, 0.3525], ["C", "2i", 0.1136, 0.3329, 0.6864], ["C", "2i", 0.1154, 0.852, 0.7247], ["C", "2i", 0.1354, 0.7476, 0.4827], ["C", "2i", 0.2278, 0.6512, 0.2797], ["C", "2i", 0.2812, 0.5698, 0.0823], ["C", "2i", 0.2964, 0.8386, 0.6944], ["C", "2i", 0.309, 0.7889, 0.5739], ["H", "2i", 0.198, 0.1773, 0.3394], ["H", "2i", 0.2065, 0.3765, 0.7774], ["H", "2i", 0.189, 0.5272, 0.9902], ["H", "2i", 0.3421, 0.2975, 0.5986], ["H", "2i", 0.3278, 0.45, 0.1177], ["H", "2i", 0.4182, 0.7077, 0.0804], ["H", "2i", 0.4493, 0.7793, 0.5517], ["O", "2i", 0.1469, 0.6037, 0.1592], ["O", "2i", 0.4014, 0.6591, 0.3221], ["N", "2i", 0.1945, 0.2924, 0.5896], ["Br", "2i", 0.1042, 0.9287, 0.889], ["Br", "2i", 0.4697, 0.1185, 0.1822]], "relaxed_in": "r²SCAN+rVV10", "starting_structure": "a measured one from the Crystallography Open Database"}, "values": {"sites": {"C1": {"Vzz_1e21_V_per_m2": -2.44, "asymmetry": 0.05}, "C2": {"Vzz_1e21_V_per_m2": 1.8, "asymmetry": 0.31}, "C3": {"Vzz_1e21_V_per_m2": -0.36, "asymmetry": 0.26}, "C4": {"Vzz_1e21_V_per_m2": -2.78, "asymmetry": 0.58}, "C5": {"Vzz_1e21_V_per_m2": 2.9, "asymmetry": 0.78}, "C6": {"Vzz_1e21_V_per_m2": 2.01, "asymmetry": 0.26}, "C7": {"Vzz_1e21_V_per_m2": -3.23, "asymmetry": 0.89}, "C8": {"Vzz_1e21_V_per_m2": 5.0, "asymmetry": 0.03}, "C9": {"Vzz_1e21_V_per_m2": 2.92, "asymmetry": 0.79}, "C10": {"Vzz_1e21_V_per_m2": 2.16, "asymmetry": 0.25}, "H1": {"Vzz_1e21_V_per_m2": 2.85, "asymmetry": 0.09, "isotope": "2H", "quadrupole_coupling_size_MHz": 0.197, "highest_NQR_line_MHz": 0.152}, "H2": {"Vzz_1e21_V_per_m2": 2.95, "asymmetry": 0.07, "isotope": "2H", "quadrupole_coupling_size_MHz": 0.204, "highest_NQR_line_MHz": 0.156}, "H3": {"Vzz_1e21_V_per_m2": 2.76, "asymmetry": 0.1, "isotope": "2H", "quadrupole_coupling_size_MHz": 0.191, "highest_NQR_line_MHz": 0.148}, "H4": {"Vzz_1e21_V_per_m2": 3.12, "asymmetry": 0.15, "isotope": "2H", "quadrupole_coupling_size_MHz": 0.216, "highest_NQR_line_MHz": 0.17}, "H5": {"Vzz_1e21_V_per_m2": 2.73, "asymmetry": 0.1, "isotope": "2H", "quadrupole_coupling_size_MHz": 0.189, "highest_NQR_line_MHz": 0.146}, "H6": {"Vzz_1e21_V_per_m2": 2.72, "asymmetry": 0.1, "isotope": "2H", "quadrupole_coupling_size_MHz": 0.188, "highest_NQR_line_MHz": 0.145}, "H7": {"Vzz_1e21_V_per_m2": 2.96, "asymmetry": 0.06, "isotope": "2H", "quadrupole_coupling_size_MHz": 0.205, "highest_NQR_line_MHz": 0.157}, "O1": {"Vzz_1e21_V_per_m2": 15.8, "asymmetry": 0.45, "isotope": "17O", "quadrupole_coupling_size_MHz": 9.81, "highest_NQR_line_MHz": 2.84}, "O2": {"Vzz_1e21_V_per_m2": -14.2, "asymmetry": 0.29, "isotope": "17O", "quadrupole_coupling_size_MHz": 8.81, "highest_NQR_line_MHz": 2.6}, "N": {"Vzz_1e21_V_per_m2": -5.15, "asymmetry": 0.45, "isotope": "14N", "quadrupole_coupling_size_MHz": 2.54, "highest_NQR_line_MHz": 2.2}, "Br1": {"Vzz_1e21_V_per_m2": 76.4, "asymmetry": 0.08, "Vzz_axis": "towards a neighbouring C", "isotope": "79Br", "quadrupole_coupling_size_MHz": 570, "highest_NQR_line_MHz": 285}, "Br2": {"Vzz_1e21_V_per_m2": 76.2, "asymmetry": 0.1, "Vzz_axis": "towards a neighbouring C", "isotope": "79Br", "quadrupole_coupling_size_MHz": 569, "highest_NQR_line_MHz": 285}}}, "ground_state": {"method": "r²SCAN+rVV10", "program": "dft", "energy_above_hull_meV_per_atom": 273, "magnetic_order": "none"}, "notes_on_the_results": {"notes": ["By Löwdin's projections, Br1's p orbital along the axis of Vzz holds 1.19 electrons, and the two across it 1.94 each on average; Br2's p orbital along the axis of Vzz holds 1.19 electrons, and the two across it 1.94 each on average. These counts move charge from anions to cations, so they compare only between sites with like neighbours, and to about 0.03 electron. In our tests such counts followed large changes of a gradient, but not always those of about 10%.", "Where the asymmetry is near 1, Vzz's sign and axis say little."]}, "run_times": {"this_property": ["r²SCAN+rVV10 single point with electric field gradients (44 atoms, 80 k-points): 16 s on 16 vCPUs (AMD EPYC).", "r²SCAN+rVV10 single point (44 atoms, 80 k-points): 29 s on 16 vCPUs (AMD EPYC).", "Together these used 12 vCPU-minutes."]}}